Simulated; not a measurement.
{"formula": "SrNi4SbAs2", "space_group": "P4/mmm", "property": "optical response and colour of a metal", "method": {"name": "r²SCAN", "program": "dft", "known_error": "In our tests on 21 metals, its reflectance near 633 nm missed the measured one by 4 percentage points in the median, but by 19 to 28 in copper, TiN and AuAl₂, and in an earlier test by 38 in VN."}, "notes": ["The spectrum is that of independent particles, without local fields or spin–orbit coupling. The free electrons' damping isn't calculated, but taken as 0.1 eV. The transitions between bands are smeared by 0.1 eV, and their lifetimes, which would smooth peaks and dips, are left out.", "A reflectance is a flat surface's at normal incidence, and the colour is that of its mirror reflection in daylight. They and ε are means over polarisations. The film is free-standing and has that mean ε, and the sunlight is AM1.5G. The sphere is far smaller than the wavelength, and a value for a range is a mean over photon energy.", "The lowest plasmon is taken as the first energy at which ε₁ rises through zero with an ε₂ under 2, or under 5 if that zero is sharp. The strongest peak of energy loss can lie far higher. Over 8 eV ε₁ often grazes zero, so the plasmon can be many eV wide, and another zero could have counted. Its energy hasn't been tested against measurement."], "values": {"unscreened_plasma_energy_of_free_electrons_eV": 4.59, "least_unscreened_plasma_energy_over_polarisations_eV": 2.79, "polarisation_of_plasmon_and_onset": "across c", "lowest_plasmon_eV": 15.67, "interband_onset_eV": null, "reflectance_percent": {"450 nm": 39, "550 nm": 49, "633 nm": 59, "650 nm": 60}, "permittivity_at_633_nm": {"ε1": -6.2, "ε2": 10}, "interband_ε2": {"0.5 eV": 40, "0.75 eV": 38, "1 eV": 39, "1.25 eV": 19, "1.5 eV": 16, "2 eV": 9.6, "3 eV": 5.2, "5 eV": 6.8}, "plasmonic_quality_−ε1/ε2_at_633_nm": 0.6, "colour_CIELAB": {"L*": 76, "a*": 4, "b*": 12, "C*": 13}, "sunlight_absorbed_by_an_opaque_piece_percent": 41, "daylight_through_a_10_nm_film_percent": 45, "width_of_hyperbolic_range_eV": 0.0, "absorption_of_a_small_sphere_in_water_um2_per_um3": {"400 to 700 nm": 31, "700 to 1350 nm": 6.6}, "mean_interband_ε2_from_800_to_2500_nm": 30}, "structure": {"cell": {"a": 3.95, "c": 9.06}, "sites": [["Sr", "1a", 0, 0, 0], ["Ni", "4i", 0, 0.5, 0.3243], ["Sb", "1b", 0, 0, 0.5], ["As", "2h", 0.5, 0.5, 0.1929]], "relaxed_in": "r²SCAN", "starting_structure": "a calculated one from the Alexandria database"}, "ground_state": {"method": "r²SCAN", "program": "dft", "energy_above_hull_meV_per_atom": 100, "magnetic_order": "none"}, "notes_on_the_results": {"notes": ["The free electrons' plasma energy is 4.59 eV (5.3 across c and 2.8 along c). The plasmon is given for light polarised across c, where the crystal conducts best. That polarisation's ε₁ first rises through zero at 3.14 eV, but with an ε₂ of 5.1 that is too damped to count as a plasmon. The lowest zero that is sharp, or has little loss, is the plasmon at 15.67 eV.", "Up to 8 eV, the mean ε₂ of the transitions between bands has a local peak of 8.7 at 4.0 eV. For light polarised across c, the ε₂ of the transitions between bands is already over 1 at 0.3 eV, the lowest energy that is looked at, so no onset is given. A clear window, in which it stays under 1 just above the plasmon, is looked for only where the plasmon lies under 5 eV.", "At 633 nm, depending on the polarisation, it reflects 58% across c and 61% along c, a contrast of 3 points.", "Between 0.5 and 5 eV, a small sphere of it in water absorbs with its most prominent peak at 3.00 eV, where its cross-section for each volume is 40 μm² per μm³ and ε is −1.1 + 5.8i for the polarisation that absorbs most. By 5 eV that cross-section has risen further, to 62. The sphere's plasmon needs ε₁ near −3.5 and a small ε₂.", "From 0.35 eV to 0.95 eV, ε₁ is negative for one polarisation and positive for another, and that is the widest of several such stretches. But to count as hyperbolic it has to be larger in size than ε₂ in both, and no such range is 0.05 eV wide. Within that stretch it comes nearest at 0.48 eV, where ε is −102 + 55i across c and 31 + 64i along c."]}, "run_times": {"this_property": ["r²SCAN single point with independent-particle optics (8 atoms, 432 k-points, 134 bands, k·p interpolation between the k-points): 2.5 min on 4 vCPUs (Intel Xeon)."]}}